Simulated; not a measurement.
{"material": "amorphous SiO₂/largely crystalline HfO₂ with an oxide layer of 75% Li and 25% V", "family": "dipole layers between amorphous silica and largely crystalline hafnia", "design": {"dopant": "V", "codopant": "Li", "share": 75}, "added_cations_1e14_per_cm2": {"Li": 5.44, "V": 1.81}, "method": "Learned potentials made this structure. NEP89 quenched the two films, and PET-MAD relaxed them, and then, with every mass set to 25 u, melted the middle of the stack at 5000 K, held it at 3200 K for 4.5 ps, cooled it to 1400 K in 9 ps and then to 100 K, and relaxed it. r²SCAN at 500 eV (PAW, Γ point, dipole correction) then relaxed it for up to 12 steps, towards 0.12 eV/Å. Atoms tagged 0 stayed where the potentials put them, and those tagged 2 moved as one body. The undoped stacks' and crystalline oxides' values were calculated beforehand in the DFT code, with the same PAW files. A threshold shift is the vacuum step of a blank, which is the same stack with a layer of HfO₂, less this stack's.", "check_against_measurements": "This method missed its check: for six elements, differences between mean shifts were 0.32 V off, where 0.25 was allowed and predicting no change gives 0.44. That supports a large change's direction, and not its size. The other quantities are unchecked. No measured shift was compared for Li. No measured shift was compared for V.", "limits": "There is no silicon channel, gate metal or fixed charge, and the layer was put at the interface by hand. The potentials have no explicit long-range electrostatics. PET-MAD's energies favour large dipoles more than r²SCAN's do, so it probably exaggerates differences between layers. The slab's free faces can set its gap. The melt's height is fixed by an assumed volume for each oxide, which the added thickness mostly repeats.", "note": "This is one small glass. Its step scatters from glass to glass by 0.6 to 1.2 V, depending on the layer, so only the mean of many is a prediction. A state's shares are as the DFT code divides it among the atoms, and another division would give other shares.", "zero_of_the_shifts": "The blank only adds HfO₂ to HfO₂, which should shift nothing, yet its vacuum step lies 0.26 ± 0.05 V from that of the stack with no layer, for an unknown cause. So the zero of these shifts is unsure by about that much, and those from the blank were mostly more negative than the measured ones.", "threshold_shift_of_all_cells_V": {"mean": -0.813, "standard_error": 0.087, "cells": 126, "mean_from_the_stack_with_no_layer": -0.547}, "r2SCAN": {"vacuum_step_hafnia_less_silica_eV": -1.014, "slab_gap_eV": 2.956, "highest_filled_state_shares": {"O": 0.95, "Si": 0.0, "Hf": 0.04, "Li": 0.0, "V": 0.0}, "lowest_empty_state_shares": {"O": 0.25, "Si": 0.01, "Hf": 0.03, "Li": 0.01, "V": 0.71}, "threshold_shift_V": -0.579, "largest_force_left_eV_per_angstrom": 0.098, "dopants": {"Li": {"effective_coordination_number": 3.2, "oxygen_bond_angstrom": 1.99, "share_of_its_oxygens_on_Si": 0.59, "share_of_its_oxygens_on_Hf": 0.41}, "V": {"effective_coordination_number": 3.88, "oxygen_bond_angstrom": 1.722, "share_of_its_oxygens_on_Si": 0.22, "share_of_its_oxygens_on_Hf": 0.44}}, "Si_O_Si_bridges": 45, "oxygens_on_one_Si": 7, "O_O_bonds": 0}, "structure_from_the_learned_potentials": {"cell_angstrom": [10.5, 10.5, 28.0], "elements": "O O O Si O O Si O O Si Si Si O O Si Si O Si O Si O Si Si Si O O Si O Si O O O Si Si O O Si O O Si O O Si O O O O O O O O O O Si O Si Si O O Si O O O O O O O O Si O O O O O O O Hf Hf Hf Hf Hf Hf O Hf O Hf O O O O Hf O Hf O O O Hf O O Hf O O O O O O Hf Hf O O O O Hf Hf O O O O O O O O O O Hf O O O O O Hf Hf Hf Hf O Hf O Hf O O O O O Hf O Li Li O V O Li V O O O Li O O Li Li", "tags": "1001000010000011101111011111001000101000010000101111001100011000011101012112222121111112122211222211221111112121212121112122212122112222121212211111111111111111", "positions_angstrom": [[1.26, 10.226, 12.833], [1.394, 6.51, 7.407], [8.62, 4.161, 5.15], [0.2, 6.8, 11.019], [8.257, 10.079, 8.689], [5.277, 7.773, 5.621], [3.845, 8.242, 6.189], [9.301, 0.424, 6.588], [5.38, 8.284, 10.15], [4.896, 7.31, 8.9], [1.675, 0.043, 8.775], [8.517, 4.153, 8.277], [9.757, 8.275, 7.321], [2.667, 0.768, 7.738], [8.272, 10.18, 10.32], [6.798, 2.387, 11.339], [7.08, 1.899, 12.948], [6.628, 7.547, 6.475], [4.127, 6.152, 9.77], [2.49, 0.179, 11.857], [4.069, 1.771, 9.84], [6.53, 7.922, 11.327], [4.367, 3.67, 6.192], [3.061, 5.002, 13.906], [9.712, 10.383, 11.072], [9.628, 5.686, 11.596], [8.111, 5.227, 11.081], [0.147, 8.053, 12.012], [2.022, 5.938, 6.024], [6.277, 7.185, 8.042], [7.85, 8.693, 10.822], [3.202, 4.806, 6.058], [3.911, 0.792, 6.727], [8.727, 9.536, 7.239], [6.371, 2.784, 9.665], [3.847, 7.892, 7.793], [10.243, 9.585, 12.437], [3.892, 2.138, 5.769], [4.679, 3.568, 7.782], [0.535, 7.675, 8.127], [0.061, 2.708, 6.318], [7.76, 3.744, 11.564], [7.195, 4.681, 5.82], [7.486, 8.92, 6.407], [1.434, 8.998, 8.371], [0.747, 5.16, 5.307], [6.452, 9.886, 14.864], [3.81, 9.864, 5.947], [10.367, 7.17, 9.5], [7.17, 0.784, 10.778], [6.053, 8.531, 12.723], [2.665, 1.799, 12.079], [7.202, 4.192, 7.358], [10.064, 4.243, 5.969], [6.96, 6.346, 11.405], [3.167, 5.559, 10.965], [5.148, 2.332, 8.71], [7.341, 6.294, 5.759], [0.371, 0.977, 8.574], [3.731, 2.634, 11.184], [2.117, 10.45, 10.303], [2.702, 7.331, 5.435], [9.688, 4.899, 7.42], [8.979, 2.593, 8.394], [5.714, 4.137, 5.342], [1.7, 6.209, 10.964], [3.036, 3.982, 10.663], [8.281, 5.129, 9.496], [9.943, 1.676, 7.442], [3.662, 5.656, 12.519], [5.21, 1.019, 7.723], [3.913, 9.957, 12.05], [10.039, 0.864, 22.85], [1.498, 4.462, 13.888], [10.037, 4.582, 19.177], [1.29, 3.258, 20.835], [3.042, 4.675, 21.316], [1.29, 2.012, 22.422], [8.296, 7.257, 22.426], [3.137, 5.543, 17.112], [6.542, 4.676, 21.315], [8.256, 5.553, 18.582], [2.789, 1.174, 15.936], [8.332, 8.802, 18.757], [6.96, 7.251, 18.668], [10.266, 0.523, 16.936], [4.839, 9.562, 17.146], [8.301, 8.506, 20.843], [0.18, 1.613, 15.34], [1.292, 5.785, 21.035], [10.043, 9.921, 21.328], [1.293, 8.507, 20.842], [1.194, 3.388, 18.735], [1.715, 6.744, 17.879], [10.046, 8.553, 22.805], [3.041, 8.555, 22.798], [8.291, 2.01, 22.42], [3.039, 3.308, 22.791], [3.712, 3.518, 14.267], [5.738, 2.733, 14.191], [10.04, 3.306, 22.796], [4.79, 0.537, 21.032], [10.087, 9.766, 19.181], [0.057, 1.879, 18.216], [6.545, 9.77, 19.158], [1.313, 9.739, 17.107], [5.091, 8.288, 18.72], [1.822, 2.75, 15.179], [4.793, 5.789, 21.027], [1.66, 3.893, 16.771], [6.539, 3.306, 22.786], [3.048, 4.553, 19.131], [3.039, 9.923, 21.325], [3.338, 0.454, 17.699], [3.046, 6.112, 22.844], [6.538, 4.46, 19.172], [8.293, 0.533, 21.036], [4.472, 6.907, 17.532], [8.142, 5.108, 16.728], [8.382, 10.163, 17.106], [3.041, 0.867, 22.847], [4.534, 4.096, 16.961], [1.289, 0.535, 21.038], [4.788, 3.263, 20.832], [6.541, 9.924, 21.324], [2.863, 2.031, 18.784], [6.543, 6.113, 22.843], [9.606, 7.277, 18.491], [8.297, 3.258, 20.834], [8.294, 5.786, 21.032], [6.462, 0.291, 16.69], [4.809, 3.289, 18.665], [4.79, 2.013, 22.416], [4.794, 7.259, 22.422], [10.042, 6.111, 22.848], [10.043, 4.672, 21.32], [5.197, 1.444, 17.902], [1.293, 7.258, 22.427], [4.622, 0.919, 14.022], [6.544, 8.555, 22.796], [3.048, 9.376, 19.117], [4.792, 8.511, 20.84], [6.539, 0.866, 22.845], [1.114, 8.352, 18.686], [8.828, 6.042, 14.22], [4.904, 10.207, 10.441], [7.976, 0.563, 13.866], [5.177, 2.832, 11.912], [4.979, 9.79, 13.75], [6.717, 7.163, 15.393], [4.796, 7.396, 15.567], [7.515, 5.716, 15.167], [9.216, 9.672, 13.633], [6.458, 4.577, 14.376], [3.859, 8.966, 14.619], [7.664, 8.45, 14.185], [6.743, 1.934, 15.706], [3.293, 6.031, 15.127], [10.285, 5.202, 13.479], [2.238, 9.982, 14.978]]}, "structure_after_r2SCAN": {"cell_angstrom": [10.5, 10.5, 28.0], "elements": "O O O Si O O Si O O Si Si Si O O Si Si O Si O Si O Si Si Si O O Si O Si O O O Si Si O O Si O O Si O O Si O O O O O O O O O O Si O Si Si O O Si O O O O O O O O Si O O O O O O O Hf Hf Hf Hf Hf Hf O Hf O Hf O O O O Hf O Hf O O O Hf O O Hf O O O O O O Hf Hf O O O O Hf Hf O O O O O O O O O O Hf O O O O O Hf Hf Hf Hf O Hf O Hf O O O O O Hf O Li Li O V O Li V O O O Li O O Li Li", "tags": "1001000010000011101111011111001000101000010000101111001100011000011101012112222121111112122211222211221111112121212121112122212122112222121212211111111111111111", "positions_angstrom": [[1.281, 10.219, 12.814], [1.394, 6.51, 7.407], [8.62, 4.161, 5.15], [0.211, 6.803, 11.002], [8.257, 10.079, 8.689], [5.277, 7.773, 5.621], [3.845, 8.242, 6.189], [9.301, 0.424, 6.588], [5.377, 8.274, 10.153], [4.896, 7.31, 8.9], [1.675, 0.043, 8.775], [8.517, 4.153, 8.277], [9.757, 8.275, 7.321], [2.667, 0.768, 7.738], [8.276, 10.171, 10.317], [6.814, 2.387, 11.32], [7.105, 1.915, 12.923], [6.628, 7.547, 6.475], [4.133, 6.13, 9.728], [2.512, 0.184, 11.846], [4.072, 1.778, 9.837], [6.539, 7.914, 11.32], [4.367, 3.67, 6.192], [3.091, 5.041, 13.824], [9.722, 10.374, 11.057], [9.641, 5.686, 11.566], [8.121, 5.23, 11.063], [0.165, 8.055, 11.997], [2.022, 5.938, 6.024], [6.277, 7.185, 8.042], [7.856, 8.682, 10.808], [3.202, 4.806, 6.058], [3.911, 0.792, 6.727], [8.727, 9.536, 7.239], [6.384, 2.773, 9.647], [3.847, 7.892, 7.793], [10.264, 9.587, 12.422], [3.892, 2.138, 5.769], [4.679, 3.568, 7.782], [0.535, 7.675, 8.127], [0.061, 2.708, 6.318], [7.788, 3.739, 11.522], [7.195, 4.681, 5.82], [7.486, 8.92, 6.407], [1.434, 8.998, 8.371], [0.747, 5.16, 5.307], [6.495, 9.912, 14.821], [3.81, 9.864, 5.947], [10.357, 7.173, 9.491], [7.164, 0.769, 10.768], [6.064, 8.534, 12.709], [2.675, 1.804, 12.081], [7.202, 4.192, 7.358], [10.064, 4.243, 5.969], [6.966, 6.34, 11.397], [3.173, 5.563, 10.926], [5.148, 2.332, 8.71], [7.341, 6.294, 5.759], [0.371, 0.977, 8.574], [3.737, 2.641, 11.18], [2.124, 10.456, 10.298], [2.702, 7.331, 5.435], [9.688, 4.899, 7.42], [8.979, 2.593, 8.394], [5.714, 4.137, 5.342], [1.71, 6.219, 10.928], [3.028, 3.981, 10.663], [8.272, 5.149, 9.476], [9.943, 1.676, 7.442], [3.712, 5.705, 12.454], [5.21, 1.019, 7.723], [3.942, 9.978, 12.033], [10.093, 0.926, 22.72], [1.527, 4.513, 13.781], [10.089, 4.647, 19.052], [1.344, 3.319, 20.704], [3.096, 4.736, 21.185], [1.344, 2.074, 22.292], [8.35, 7.318, 22.295], [3.195, 5.599, 17.016], [6.596, 4.738, 21.185], [8.308, 5.604, 18.467], [2.813, 1.251, 15.829], [8.393, 8.84, 18.625], [7.007, 7.31, 18.558], [10.304, 0.572, 16.849], [4.868, 9.631, 17.041], [8.355, 8.568, 20.712], [0.182, 1.669, 15.251], [1.345, 5.847, 20.905], [10.096, 9.983, 21.198], [1.347, 8.568, 20.712], [1.241, 3.446, 18.606], [1.784, 6.813, 17.789], [10.1, 8.615, 22.674], [3.095, 8.617, 22.668], [8.345, 2.072, 22.29], [3.093, 3.369, 22.66], [3.745, 3.564, 14.179], [5.77, 2.772, 14.16], [10.094, 3.368, 22.665], [4.844, 0.598, 20.901], [10.137, 9.831, 19.048], [0.099, 1.941, 18.118], [6.606, 9.844, 18.998], [1.373, 9.809, 16.982], [5.139, 8.352, 18.595], [1.819, 2.797, 15.06], [4.847, 5.851, 20.897], [1.71, 3.953, 16.649], [6.593, 3.368, 22.656], [3.108, 4.621, 19.005], [3.093, 9.985, 21.194], [3.375, 0.526, 17.585], [3.1, 6.174, 22.713], [6.595, 4.52, 19.051], [8.347, 0.595, 20.906], [4.523, 6.976, 17.409], [8.19, 5.125, 16.619], [8.446, 10.196, 16.977], [3.095, 0.928, 22.716], [4.609, 4.166, 16.841], [1.343, 0.596, 20.907], [4.842, 3.324, 20.702], [6.595, 9.986, 21.193], [2.907, 2.103, 18.664], [6.597, 6.174, 22.712], [9.664, 7.334, 18.341], [8.351, 3.319, 20.704], [8.348, 5.848, 20.901], [6.511, 0.334, 16.652], [4.856, 3.351, 18.544], [4.844, 2.074, 22.286], [4.848, 7.321, 22.291], [10.096, 6.173, 22.717], [10.097, 4.734, 21.19], [5.228, 1.507, 17.811], [1.347, 7.32, 22.296], [4.666, 0.951, 13.998], [6.598, 8.616, 22.665], [3.097, 9.45, 19.004], [4.846, 8.573, 20.709], [6.593, 0.928, 22.714], [1.174, 8.424, 18.56], [8.842, 6.15, 14.139], [4.967, 10.228, 10.455], [8.033, 0.62, 13.884], [5.193, 2.843, 11.886], [5.016, 9.824, 13.73], [6.723, 7.182, 15.342], [4.807, 7.428, 15.449], [7.543, 5.757, 15.083], [9.241, 9.681, 13.62], [6.516, 4.613, 14.265], [3.885, 9.004, 14.591], [7.697, 8.488, 14.151], [6.787, 1.969, 15.654], [3.312, 6.079, 15.033], [10.304, 5.264, 13.452], [2.24, 9.986, 14.95]]}, "run_times": ["melt and quench of 2 cells with the learned potential PET-MAD, 64 runs (160 atoms): 2,052 to 5,844 s each on 4 vCPUs (AMD EPYC, Intel Xeon).", "r²SCAN relaxation, 127 runs (160 atoms): 99 to 671 s each on 16 vCPUs (AMD EPYC, Intel Xeon).", "HSE06 single point, 4 runs (160 atoms): 463 to 882 s each on 16 vCPUs (AMD EPYC, Intel Xeon)."]}